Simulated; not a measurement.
{"formula": "KIn2CrF6", "space_group": "Pnnm", "property": "effective masses", "method": {"name": "r²SCAN+U without spin–orbit coupling or phonons, as the bare bands' conductivity masses, averaged over each edge's carriers at 300 K", "program": "The DFT code and BoltzTraP2 26.3.1"}, "notes": ["A carrier's mass is the harmonic mean over directions.", "The distance to the next band is the least at one k-point, among the states within 0.1 eV of the edge.", "A density-of-states mass is that of one band with both spins which would hold as many carriers.", "Spin–orbit coupling on its heavy atoms can change the masses markedly.", "The moments are held in their order, which a real crystal may have lost at 300 K. Another order, even of nearly the same energy, can halve or double a heavy mass.", "These masses can depend strongly on the U, and with the same U two codes differed by a quarter in one of our tests. Real carriers in such a crystal may hop as small polarons, which are left out.", "The remaining notes are on the crystal's structure and ground state.", "In our tests on five chlorides and bromides, the gap in r²SCAN with a U was up to 1.5 eV too narrow. We have tested no fluoride, whose gap may be several eV too narrow.", "r²SCAN+U can choose the wrong magnetic order, or give one to a crystal that really has none."], "caution": "Some of these results are doubtful; see the notes after them.", "values": {"electron_mass_mₑ": 1.3, "electron_masses_by_direction_mₑ": {"along b": 1.1, "along a": 1.5, "along c": 1.5}, "electron_density_of_states_mass_mₑ": 0.94, "effective_density_of_conduction_states_at_300_K_per_cm3": 2.3e+19, "conduction_bottom_at": "Γ", "distance_to_the_next_conduction_band_of_its_spin_eV": 0.0, "distance_to_the_conduction_bottom_of_the_other_spin_eV": 0.53, "hole_mass_mₑ": 3.3, "hole_masses_by_direction_mₑ": {"along a": 2.2, "along c": 4.2, "along b": 4.4}, "hole_density_of_states_mass_mₑ": 2.3, "effective_density_of_valence_states_at_300_K_per_cm3": 8.6e+19, "valence_top_at": "Γ", "distance_to_the_next_valence_band_of_its_spin_eV": 0.0, "distance_to_the_valence_top_of_the_other_spin_eV": 0.27}, "structure": {"cell": {"a": 6.921, "b": 8.854, "c": 5.784}, "sites": [["K", "2a", 0, 0, 0], ["In", "4g", 0.4313, 0.2348, 0], ["Cr", "2c", 0, 0.5, 0], ["F", "4g", 0.0827, 0.2925, 0], ["F", "8h", 0.1821, 0.5447, 0.2423]], "relaxed_in": "r²SCAN+U (U = 1 eV on Cr)", "starting_structure": "a calculated one from the Alexandria database"}, "ground_state": {"method": "r²SCAN+U", "program": "dft", "energy_above_hull_meV_per_atom": 36, "magnetic_order": "ferromagnetic", "kind_of_order_is_decided_in_this_method": false}, "notes_on_the_results": {"notes": ["The remaining notes are on the crystal's structure and ground state.", "The crystal's relaxation began in space group P2_1/c with 20 atoms in the primitive cell, and ended within 0.03 Å of the higher symmetry of space group Pnnm.", "The magnetic order is undecided, since the lowest states are too close to rank with confidence."], "on_the_method": {"known_error": "We have no test on magnets or on bands as narrow as its holes', whose masses depend strongly on the functional and the U, and whose real carriers often hop as small polarons."}}, "run_times": {"this_property": ["r²SCAN+U single point with band energies, 6 runs (20 atoms, 120 k-points, spin-polarised): from 27 s (bands at 52 k-points) to 92 s (bands at 320 k-points) on 16 vCPUs (Intel Xeon), summing to 5.8 min.", "BoltzTraP2, band interpolation and Boltzmann transport (20 atoms, 12 bands, 621 irreducible k-points): 29 s on 4 vCPUs (AMD EPYC).", "Together these used 95 vCPU-minutes."]}}